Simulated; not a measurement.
{"step": "Ir(CH2CHCHCH2)(Cp)* → Ir(CH2CHCHCH2)* + (Cp)*", "covered_by": "NH*, 14 in the cell, or 7.7 a nm²", "abbreviations": {"Cp": "cyclopentadienyl, C5H5"}, "face": "Ir(211)", "about": "Part of a network of reactions for the thermal atomic layer deposition of Ir on itself. The slab was cut from the crystal at rev-vdW-DF2's lattice (a = 3.859 Å), and is 8.5 Å thick, with its lowest 50% of atoms held. It has (111) terraces three atoms wide, between (100) steps. In rev-vdW-DF2's tests of this slab with Cl, CO and an adatom, a finer k-mesh than the energies' moved an energy of adsorption by up to 0.008 eV (0.4%), a wider cell (where the site was the same) by 0.009 eV (0.5%), and more held layers by 0.02 eV (1.2%), where the percentages are of those energies' mean size.", "method": "Plane-wave PAW DFT in our DFT code. rev-vdW-DF2 made the structures and vibrations, from starts that learned potentials proposed, and r²SCAN+rVV10, optB88-vdW and RPBE are single points on those structures. optB88-vdW is close kin to rev-vdW-DF2, so their agreement shows little. RPBE has no dispersion, so it binds large fragments too weakly, to the slab and to each other. A star marks what is adsorbed. Energies are electronic, with no zero-point energy unless they say so. PET-MAD ran with D3 dispersion. The slab is Ir120, with its lowest 60 atoms held, in a cell of 1.82 nm² by 25 Å, with a dipole correction. Its k-mesh is 2×2 shifted for structures and 2×2 shifted for energies, which are extrapolated from a Gaussian smearing of 0.2 eV. Each energy had a search for lower electronic states. rev-vdW-DF2's also tested for a magnet, and the other methods have spin only where it found one. In a bond or a structure the slab's atoms are marked (s) and the layer's (l), and z is from the slab's highest atom under the layer alone. Atoms count as bonded within 1.22 times the sum of their covalent radii plus 0.1 Å, and hollows of different stacking aren't told apart. Wavenumbers are with the slab held still, so by the reduced mass the stretch of a bond to one of its atoms is too low, by up to about half where that atom is much the lighter. The layer is held still too, so the stretch of a heavy atom's bond to one of its light atoms can be several times too low. The layer's copies are spectators, and whatever the equation names is added to them. Every structure has that same count, which stay whole on the slab but are arranged anew, and its energy is taken against the layer alone, as its own search arranged it, which needn't be the lowest way. What is added can squeeze the spectators into the rest of a small cell, which can cost more than on a wide face at this coverage. Only a metal atom that is added, bare or in a complex, may bond to spectators, and not if one of its ligands is their like. Any other bond to one counts as another species, and so as another step. Whether such a layer would form, or last at a process's temperature, isn't tested here. Each reactant and product is at its lowest found, in a cell of its own with the whole layer. But Ir(CH2CHCHCH2)(Cp)* was sought by landing the free molecule, so a lower form may lie behind a barrier. A path may pass through such a form, and the values still count from the given one.", "the_layer_alone_in_rev-vdW-DF2": {"copies_by_their_bonds": {"N to 2 Ir": 7, "N to 3 Ir": 7}}, "search": "The learned potential PET-MAD began 64 scans, tried tops in 240 further arrangements of the spectators, and refined the lowest. A further search put DFT's top on the clean face among the spectators. DFT tried only the lowest few paths, and a lower one may exist. Moves between sites, of the spectators too, are taken to be faster than the step.", "known_errors": ["Against 15 barriers of small molecules on Ru, Rh, Ir and NiAl, derived from measurements (three are those of functionals that match molecular beams, one of them RPBE), the mean absolute error was 0.41 eV (46% of the mean size) in rev-vdW-DF2, 0.50 (55%) in r²SCAN+rVV10, 0.35 (39%) in optB88-vdW and 0.16 (18%) in RPBE. On average rev-vdW-DF2 put the 7 from the gas 0.56 eV (77%) too low, the 5 splittings on the surface 0.29 eV (31%) too low and the 3 recombinations 0.28 eV (22%) too high. In rev-vdW-DF2, 29 differences between them of over 0.2 eV (0.87 on average) were 58% off, and 86% had the right sign. So rev-vdW-DF2 missed our pass mark (0.2 eV and 25%, with differences under 50% off and 85% right in sign). RPBE met it. Trends between faces are barely tested. No measured case had a halogen, a precursor or a large ligand, or was on Mo or a silicide.", "In all 26 whole reactions that were checked against tabulated enthalpies (of metal halides, carbonyls and RuO₄), all four methods put the way from the gaseous precursor to the film too far uphill, by a mean 1.6 to 1.9 eV a molecule (47% to 57% of the mean size). Their spread doesn't show this error, and how it's shared among the steps is unknown.", "That check is of clean faces. Among spectators only two values were checked, water's binding among O on Ru and CO's barrier to burning among O on Rh (with 0.44 of a layer, against the measured 0.5), and the mean absolute error was 0.18 eV (20% of the mean size) in rev-vdW-DF2, 0.33 (37%) in r²SCAN+rVV10, 0.18 (21%) in optB88-vdW and 0.27 (30%) in RPBE. These are too few for a pass.", "A lower arrangement may exist. A fragment that is no step's reactant has seldom had such a start.", "Of 161 random states and tops on covered faces, a search twice as long from another seed found one lower by over 0.1 eV for 29 (18%), by 1.12 eV at most, and only a higher one for 25. It found one for 1 of the 2 that had none.", "In 14 random cases with no spin in the narrower cells, VASP's r²SCAN+rVV10 gave the saddles' heights over their two ends within 0.008 eV of this program's on average (1.0% of their mean size), and 0.04 eV at worst."], "outcome": "The top is a saddle that was converged on DFT's forces, with a negative curvature along its mode. DFT relaxations from its two sides gave the structures before and after it. Those could stop at 0.05 eV/Å, so either may be a shelf and no true minimum.", "top_above_the_reactants_eV": {"covered": {"rev-vdW-DF2": 1.16, "r²SCAN+rVV10": 1.0, "optB88-vdW": 1.39, "RPBE": 2.08, "range": "1.08 eV, 77% of their mean size (0.39 eV without RPBE)"}, "clean": {"rev-vdW-DF2": 0.04, "r²SCAN+rVV10": 0.05, "optB88-vdW": 0.02, "RPBE": 0.05}}, "top_above_the_free_molecule_eV": {"covered": {"rev-vdW-DF2": -0.79, "r²SCAN+rVV10": -1.48, "optB88-vdW": -0.58, "RPBE": 2.8, "range": "4.28 eV, 303% of their mean size (0.90 eV without RPBE)", "signs": "differ, but only by RPBE's"}, "clean": {"rev-vdW-DF2": -4.42, "r²SCAN+rVV10": -5.06, "optB88-vdW": -4.27, "RPBE": -1.79}}, "rise_of_the_top_from_the_clean_face_eV": {"rev-vdW-DF2": 3.63, "r²SCAN+rVV10": 3.58, "optB88-vdW": 3.69, "RPBE": 4.59, "range": "1.01 eV, 26% of their mean size (0.11 eV without RPBE)", "signs": "agree"}, "rates": {"about": "By transition-state theory, at kT/h over the highest in free energy of the top and the two sides, with no tunnelling, diffusion or count of equivalent paths. Where two fragments meet, a constant is per site, and is to be multiplied by both coverages. The adsorbate's atoms vibrate harmonically on a rigid slab, with imaginary modes and those under 50 cm⁻¹ raised to that, which understates the entropy of what is loosely bound. They leave out the layer's own vibrations and the entropy of its arrangements. The products apart have no energy here, so no rise to them is counted.", "°C": [200, 300, 400], "forward": {"rev-vdW-DF2_zero_point_change_to_the_top_eV": -0.1, "rev-vdW-DF2_prefactor_over_the_top_at_300_°C_per_s": "7.6e+11", "log10_rate_constant_per_s": {"rev-vdW-DF2": [0.5, 2.5, 3.9], "r²SCAN+rVV10": [2.2, 3.9, 5.1], "optB88-vdW": [-1.9, 0.5, 2.2], "RPBE": [-9.3, -5.6, -3.0], "range": [11.5, 9.5, 8.1], "range_without_RPBE": [4.1, 3.4, 2.9]}}, "from_the_gas": {"about": "Of an ideal gas that is trapped at every collision, and then either leaves or takes this step, on 15 sites a nm². It assumes a free way to where the path begins, which may be a ready hole in the layer, so the real chance may be orders of magnitude lower.", "collisions_per_site_and_s_at_10_Pa": [4600.0, 4200.0, 3800.0], "log10_chance_per_collision_if_the_way_in_is_free": {"rev-vdW-DF2": [0.0, -0.1, -0.6], "r²SCAN+rVV10": [0.0, 0.0, 0.0], "optB88-vdW": [-0.4, -1.3, -2.0], "RPBE": [-36.3, -31.1, -27.4], "range": [36.3, 31.1, 27.4], "range_without_RPBE": [0.4, 1.3, 2.0]}}}, "in_rev-vdW-DF2": {"apart": {"Ir(CH2CHCHCH2)(Cp)*": "Ir to 3 Ir; C to 1 Ir (×2)"}, "along_the_path": {"before": {"eV_against_the_top_on_the_structures_mesh": 0.0, "parting_Ir1–C20_Å": 2.31, "bonded": "Ir to 4 Ir; C to 1 Ir (×5)"}, "top": {"eV_against_the_top_on_the_structures_mesh": 0.0, "parting_Ir1–C20_Å": 2.38, "bonded": "Ir to 4 Ir; C to 1 Ir (×5)"}, "after": {"eV_against_the_top_on_the_structures_mesh": -0.15, "parting_Ir1–C20_Å": 3.17, "bonded": "Ir to 4 Ir; C to 1 Ir (×5)"}}, "at_the_top": {"bonds_to_the_slab_Å": {"Ir1–Ir(s)": [2.59, 2.64, 2.74, 2.79], "C2–Ir(s)": [2.12], "C9–Ir(s)": [2.12], "C14–Ir(s)": [2.22], "C16–Ir(s)": [2.25], "C18–Ir(s)": [2.15]}, "own_bonds_Å": {"Ir1–C5": 2.19, "C2–C5": 1.51, "Ir1–C7": 2.17, "C5–C7": 1.43, "C7–C9": 1.49, "C12–C14": 1.48, "C14–C16": 1.45, "C16–C18": 1.48, "Ir1–C20": 2.38, "C12–C20": 1.41, "C18–C20": 1.51}, "bader_charge_e": -0.53, "bader_charges_e": {"Ir1": 0.22, "C2": -0.11, "C5": -0.06, "C7": -0.09, "C9": -0.11, "C12": -0.07, "C14": -0.09, "C16": -0.11, "C18": -0.1, "C20": -0.08}, "work_function_eV": {"the_layer_alone": 3.64, "with_it": 3.56}, "wavenumbers_cm-1": "13i 81 107 116 132 138 160 196 229 246 308 320 373 382 449 503 528 554 612 618 675 694 727 734 744 776 796 822 859 874 896 908 936 949 974 1003 1026 1029 1053 1071 1102 1137 1170 1220 1235 1269 1304 1318 1358 1387 1391 1407 2835 2903 2935 2952 2968 2990 2995 3053 3074 3086 3099", "to_the_nearest_spectators_Å": ["H4–H(l) 2.37", "H17–H(l) 2.49", "H15–N(l) 2.65"], "structure_Å": "Ir1 0.00 0.00 0.78; C2 -0.80 -3.05 1.65; H3 -1.38 -3.49 2.48; H4 0.08 -3.70 1.51; C5 -0.35 -1.69 2.12; H6 0.52 -1.78 2.80; C7 -1.25 -0.62 2.44; H8 -1.02 0.02 3.30; C9 -2.67 -0.75 2.00; H10 -3.14 -1.70 2.31; H11 -3.29 0.10 2.34; C12 1.22 1.73 2.18; H13 0.29 2.02 2.65; C14 2.27 2.74 1.87; H15 2.15 3.75 2.27; C16 3.55 2.05 1.87; H17 4.47 2.46 2.29; C18 3.27 0.59 1.89; H19 3.96 -0.05 2.47; C20 1.82 0.45 2.25; H21 1.53 -0.30 2.98; Ir(s) -0.44 -0.42 -1.74; Ir(s) 1.45 1.31 -0.99; Ir(s) 1.86 -1.31 -0.83; Ir(s) -2.46 -0.80 -0.11; Ir(s) -1.97 -3.43 -0.08; Ir(s) 3.22 3.06 -0.11; Ir(s) 3.87 0.46 -0.16; H(l) 1.20 -5.74 1.03; H(l) 6.15 3.85 1.08; N(l) 1.00 5.45 0.59"}}, "notes": ["On the clean face, the reactants are still whole on both sides of the saddle, so it only changes how they're bound.", "In RPBE the reactant lies above the free molecule at this structure, so barriers and rates from that state mean little there."], "doubts": ["The barrier to getting through the layer from the gas has no estimate here, and may be what limits this step."], "run_times": ["a search for a fragment's layers with the learned potential PET-MAD (200 atoms): 4,865 s on 16 vCPUs (AMD EPYC).", "anneals by molecular dynamics, and relaxations with a learned potential, and not DFT (148 atoms): 34 s on one shared H100.", "relaxations with a learned potential, and not DFT (148 atoms): 1 s on one shared H100.", "rev-vdW-DF2 relaxation of a slab in our DFT code, 4 runs (148 atoms): 391 to 1,111 s each on 16 vCPUs (AMD EPYC, Intel Xeon).", "rev-vdW-DF2 single point on a slab in our DFT code, with a search for lower electronic states, 3 runs (148 to 169 atoms): 69 to 803 s each on 16 vCPUs (AMD EPYC, Intel Xeon).", "a search for a fragment's poses with the learned potential PET-MAD (141 atoms): 1,799 s on 16 vCPUs (AMD EPYC).", "a search for a step's saddles with the learned potential PET-MAD, 3 runs (141 to 169 atoms): 2,173 to 10,418 s each on 16 vCPUs (AMD EPYC, Intel Xeon).", "a search for a fragment's poses among spectators with the learned potential PET-MAD (169 atoms): 2,087 s on 16 vCPUs (Intel Xeon).", "rev-vdW-DF2 search for a saddle and its ends in our DFT code, with the learned potential PET-MAD choosing the steps (169 atoms): 8,651 s on 16 vCPUs (Intel Xeon).", "r²SCAN+rVV10 single point on a slab in our DFT code, with a search for lower electronic states, 2 runs (148 to 169 atoms): 381 to 513 s each on 16 vCPUs (Intel Xeon).", "optB88-vdW single point on a slab in our DFT code, with a search for lower electronic states, 2 runs (148 to 169 atoms): 96 to 261 s each on 16 vCPUs (AMD EPYC, Intel Xeon).", "RPBE single point on a slab in our DFT code, with a search for lower electronic states, 2 runs (148 to 169 atoms): 83 to 111 s each on 16 vCPUs (AMD EPYC, Intel Xeon).", "rev-vdW-DF2 force constants of an adsorbate by finite differences in our DFT code, 4 runs (169 atoms): 1,239 to 4,132 s each on 16 vCPUs (AMD EPYC, Intel Xeon)."]}